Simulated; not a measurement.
{"formula": "Ba2SnTe3", "space_group": "C2/c", "property": "dielectric response", "method": {"name": "r²SCAN perturbation theory for the field, and r²SCAN+rVV10 finite displacements for the vibrations, at 0 K", "program": "dft", "known_error": "In our tests against measurements, in r²SCAN, electronic permittivities of main-group and closed-shell compounds were typically 4% too high (65 crystals)."}, "notes": ["The indices and the reflectance, at normal incidence, hold well below the gap and above the vibrations, and the polarisability is by Clausius and Mossotti's relation. A single permittivity is a mean over directions, and the single index and the reflectance follow from the mean electronic permittivity. The principal indices are listed lowest first, and the birefringence is their spread.", "Tensors have x along a and y in the plane of a and b, and a Born tensor is that of the atom at its site's listed position, with a row for each direction of the field. An element's sites are numbered in the structure's order.", "The listed frequencies are harmonic, at Γ and transverse, with each degenerate set given once. Stability away from Γ wasn't calculated.", "The values leave out spin–orbit coupling.", "The remaining notes are on the crystal's structure and ground state.", "The gap in r²SCAN+rVV10 is typically 20 to 30% too narrow, by our tests."], "caution": "Some of these results are doubtful; see the notes after them.", "structure": {"cell": {"a": 15.257, "b": 6.917, "c": 9.625, "beta": 108.39}, "sites": [["Ba", "8f", 0.1691, 0.0009, 0.0845], ["Sn", "4e", 0, 0.474, 0.25], ["Te", "4e", 0, 0.0443, 0.25], ["Te", "8f", 0.155, 0.4994, 0.5776]], "relaxed_in": "r²SCAN+rVV10", "starting_structure": "a calculated one from the Alexandria database"}, "values": {"static_permittivity": null, "electronic_permittivity": 7.69, "ionic_permittivity": null, "refractive_index": 2.77, "principal_refractive_indices": [2.719, 2.724, 2.875], "birefringence": 0.156, "reflectance_below_the_gap": 0.221, "electronic_polarisability_Å3_per_formula_unit": 39.7, "static_permittivity_tensor": null, "electronic_permittivity_tensor": [[7.51, 0, -0.25], [0, 7.39, 0], [-0.25, 0, 8.18]], "born_charges_e": [{"site": "Ba", "mean": 2.52, "tensor": [[2.73, -0.04, 0.15], [-0.12, 2.51, 0.44], [0.15, 0.05, 2.33]]}, {"site": "Sn", "mean": 3.53, "tensor": [[3.3, 0, -0.52], [0, 2.62, 0], [-0.52, 0, 4.69]]}, {"site": "Te1", "mean": -2.63, "tensor": [[-2.38, 0, -0.03], [0, -3.23, 0], [-0.03, 0, -2.29]]}, {"site": "Te2", "mean": -2.97, "tensor": [[-3.19, 0.04, 0.13], [0.1, -2.2, -0.26], [0.13, -0.08, -3.53]]}], "infrared_active_frequencies_cm-1": [7, 40, 46, 64, 72, 78, 80, 86, 94, 106, 106, 110, 112, 113, 115], "permittivity_that_each_adds": null, "other_optical_frequencies_cm-1": [9, 36, 40, 40, 52, 62, 66, 67, 77, 84, 89, 92, 100, 111, 112, 115, 117, 119], "highest_polar_longitudinal_frequency_cm-1": 146}, "ground_state": {"method": "r²SCAN+rVV10", "program": "dft", "energy_above_hull_meV_per_atom": 51, "magnetic_order": "none"}, "notes_on_the_results": {"notes": ["The static permittivity is too unsure to count as a result. A polar vibration, at 7 cm⁻¹, is too near zero to tell whether the crystal would distort, since for such a vibration a real frequency under 20 cm⁻¹ can't be told from an imaginary one. As calculated, the static permittivity would be 13.6 along b, and from 18.0 to 1015 in the plane of a and c, with a mean of 349. The polar vibrations' mean frequency, weighted by what each adds and taken over inverse squares, is only roughly 7 cm⁻¹.", "The lowest optical vibration's kinetic energy is 81% Sn and 11% Te, and the highest one's 50% Te and 45% Ba.", "The structure's symmetry forbids piezoelectricity."]}, "run_times": {"this_property": ["r²SCAN+rVV10 finite-difference Γ-point phonons with their ground state (12 atoms, 36 k-points): 8.2 min on 4 vCPUs (Intel Xeon 6975P-C).", "r²SCAN DFPT permittivity and Born charges with their ground state (12 atoms, 36 k-points, further k-points of its own for the field's response): 8 s on one H100 GPU.", "Together these used 33 vCPU-minutes and 8 s of an H100."]}}